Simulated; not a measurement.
{"formula": "Zr2Pt2GaSb", "space_group": "I-42d", "property": "point defect", "of": {"defect": "Zr vacancy"}, "method": {"name": "r²SCAN supercell at one k-point, searched from several starting structures in PBEsol, corrected for its size, and set against HSE06's band edges", "program": "VASP 6.6.1, with our DFT code for the band edges and the permittivity, and pydefect 0.10.1 for the correction"}, "notes": ["The remaining notes are on the crystal's structure and ground state.", "In an intermetallic compound, boride, carbide or silicide of a transition metal, the gap in r²SCAN can be too wide as well as too narrow.", "With spin–orbit coupling a gap in r²SCAN is usually too narrow, so it needn't be nearer the real one than the gap without."], "structure": {"cell": {"a": 6.292, "c": 12.567}, "sites": [["Zr", "8c", 0, 0, 0.2446], ["Pt", "8d", 0.2443, 0.25, 0.125], ["Ga", "4a", 0, 0, 0], ["Sb", "4b", 0, 0, 0.5]], "relaxed_in": "r²SCAN", "starting_structure": "a calculated one from the Open Quantum Materials Database"}, "values": {"host_band_gap_eV": 1.4, "stable_charges": [0, -1, -2, -3, -4], "transition_levels": [{"charges": "0/-1", "above_valence_band_eV": null, "below_conduction_band_eV": null}, {"charges": "-1/-2", "above_valence_band_eV": null, "below_conduction_band_eV": null}, {"charges": "-2/-3", "above_valence_band_eV": 0.78, "below_conduction_band_eV": 0.62}, {"charges": "-3/-4", "above_valence_band_eV": 0.95, "below_conduction_band_eV": 0.45}], "formation_energy_with_fermi_level_at_valence_band_top_eV": {"0": null, "-1": null, "-2": 4.35, "-3": 5.13, "-4": 6.08}, "formation_energy_with_fermi_level_in_mid_gap_eV": 2.95, "growth_for_these_energies": {"favours_the_defect": "most", "chemical_potentials_from_elements_at_0_K_eV": {"Zr": -2.1}, "in_equilibrium_with": ["solid Zr₃Pt₄Sb₄ from OQMD", "solid PtGa from Alexandria"]}, "opposite_growth": {"chemical_potentials_from_elements_at_0_K_eV": {"Zr": -0.69}, "in_equilibrium_with": ["solid ZrPt from the Materials Project", "solid ZrPtGa from the Materials Project", "solid Zr₅GaSb₃ (structure by analogy)"], "adds_to_formation_energy_eV": 1.41}, "unpaired_electrons": {"0": 2, "-1": null, "-2": null, "-3": 1, "-4": 0}}, "ground_state": {"method": "r²SCAN", "program": "our DFT code", "energy_above_hull_meV_per_atom": 0, "magnetic_order": "none"}, "notes_on_the_results": {"notes": ["Charges from +4 to −4 were calculated, in a supercell of 60 atoms whose images lie 11.8 Å apart. There, at one mean-value k-point, away from Γ, VASP relaxed 24 defect structures with PBEsol, and then, with r²SCAN, the best at each charge that the defect held. A relaxation stops, often at its first step in the second functional, once it is predicted to gain under 4 meV more in the first or 8 meV in the second, and that gain is counted. One that runs out of steps may have up to 50 meV left. The size correction (after Kumagai and Oba) uses a static permittivity of 20.", "Aligned by the mean electrostatic potential, HSE06's valence-band top lies 0.19 eV below r²SCAN's, and its conduction-band bottom level with r²SCAN's, whose gap is 1.22 eV with the supercell's settings. These values leave out spin–orbit coupling, which narrows the ground state's gap by 0.13 eV. Unless it is said below, a deep level stays put while those edges move, so its depth changes by that edge's shift.", "No positive state was found to be stable in the gap (though the crossing (+2/0) lies only 0.09 eV inside the valence band).", "At a charge of 0, with two unpaired electrons and 37% of the atoms' spin on three Pt and one Zr, its 4 nearest Pt (at first 2.66 to 2.78 Å away) move by under 0.05 Å on average, its 3 nearest Ga (at first 3.07 to 3.15 Å away) move by under 0.05 Å on average, and its 3 nearest Sb (at first 3.15 to 3.21 Å away) move about 0.1 Å inwards. At a charge of −1, with three unpaired electrons and 47% of the atoms' spin on four Pt and four Zr, its 4 nearest Pt (at first 2.66 to 2.78 Å away) move about 0.05 Å outwards, its 3 nearest Ga (at first 3.07 to 3.15 Å away) move about 0.05 Å inwards, and its 3 nearest Sb (at first 3.15 to 3.21 Å away) move about 0.1 Å inwards. At a charge of −2, with two unpaired electrons and 50% of the atoms' spin on four Pt, three Zr and one Ga, its 4 nearest Pt (at first 2.66 to 2.78 Å away) move about 0.1 Å outwards, its 3 nearest Ga (at first 3.07 to 3.15 Å away) move about 0.05 Å inwards, and its 3 nearest Sb (at first 3.15 to 3.21 Å away) move about 0.1 Å inwards. At a charge of −3, with one unpaired electron, its 4 nearest Pt (at first 2.66 to 2.78 Å away) move about 0.1 Å outwards, its 3 nearest Ga (at first 3.07 to 3.15 Å away) move about 0.1 Å inwards, and its 3 nearest Sb (at first 3.15 to 3.21 Å away) move about 0.15 Å inwards. At a charge of −4, its 4 nearest Pt (at first 2.66 to 2.78 Å away) move about 0.15 Å outwards, its 3 nearest Ga (at first 3.07 to 3.15 Å away) move about 0.15 Å inwards, and its 3 nearest Sb (at first 3.15 to 3.21 Å away) move about 0.15 Å inwards.", "The following capture's numbers are only for information, and aren't settled, since the energy of one of its two charges isn't. At a charge of −1 the defect can capture an electron from the conduction-band bottom, which frees 0.74 eV. The atoms then move, by 1.5 amu^½ Å in mass-weighted distance, and give 0.07 eV to phonons, so the emission peaks at 0.67 eV. Of that relaxation, 0.02 eV is the correction for the cell's size, mostly for the ions' polarisation beyond it. The motion and its forces are only those within the cell. They relax too little within the cell for the phonons' energy to be told from noise, but by a classical estimate the band is 0.14 eV wide at half its height at 300 K. As it came, that energy is 19 meV, for a Huang–Rhys factor of 3.6, which is only for information. The two states' parabolas cross 1.6 eV up, which is the classical barrier to capture without light. Any error in HSE06's gap passes into these energies.", "The spin isn't settled, since with one unpaired electron the charge of −1 lies only about 0.04 eV higher than with three; and with no unpaired electrons the charge of −2 lies only about 0.02 eV higher than with two. This method has missed carriers that trap themselves on low-spin Co in its oxides, so it may miss one on Pt here, and a level near a band edge may in truth be deeper.", "These numbers aren't settled, and are only for information. With the Fermi level at the valence-band top, the formation energy came out at 4.19 eV at a charge of +4, 3.69 eV at +3, 3.35 eV at +2, 3.39 eV at +1, 3.18 eV at 0 and 3.69 eV at −1. Counted from the valence-band top, the runs put the level (0/−1) at 0.51 eV and the level (−1/−2) at 0.67 eV.", "The energy at a charge of 0 and −1 and the levels beside it aren't settled, since they turn on whether one of its orbitals shifts with a band edge from r²SCAN to HSE06. The size correction reaches 2.3 eV, so the energy at a charge of −3 and −4 is less sure. The charge −3 is stable by only 0.09 eV, which is within this method's error, so it may not be stable at all. Each charge's spin was chosen at a k-point that splits degenerate levels, and in PBEsol unless another came close there, so a higher one may be the true one."], "on_the_method": {"known_error": "This sort of defect wasn't checked systematically, but donors' levels deeper than 0.1 eV were 0.4 eV from measured ones on average, and anion vacancies' 0.6 eV; formation energies were 0.5 eV off for Schottky and Frenkel pairs, nearly all in halides, and a like calculation of neutral oxygen vacancies was 0.8 eV off."}}, "run_times": {"this_property": ["Our DFT code, r²SCAN single point (12 atoms, 36 k-points): 10 s on 4 vCPUs (AMD EPYC).", "Our DFT code, HSE06 single point with band energies (12 atoms, 75 k-points, bands at 2 k-points): 2.3 min on 16 vCPUs (AMD EPYC).", "Our DFT code, r²SCAN single point with band energies (12 atoms, 75 k-points, bands at 4 k-points): 13 s on 4 vCPUs (AMD EPYC).", "Our DFT code, r²SCAN DFPT Γ-point phonons, permittivity and Born charges with their ground state (12 atoms, 5×5×5 k-mesh, further k-points of its own for the field's response): 69 s on 16 vCPUs (AMD EPYC).", "pydefect, finite-size charge corrections, 33 runs: 1 to 4 s each on 4 vCPUs (AMD EPYC), summing to 68 s.", "Its runs, timed or not, include those on the perfect crystal, and any on an element, but not those behind its hull of competing phases."]}}